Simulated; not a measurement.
{"formula": "Mn3CoPd12", "space_group": "P4/mmm", "property": "relaxed structure and formation energy", "method": {"name": "r²SCAN", "program": "dft", "known_error": "On magnetic metals in our tests, it missed measured formation enthalpies by 0.08 eV per atom and volumes by 2% on average. Its competing phases and elements may have used any of our builds. Put on one zero, their energies agreed within 0.13 meV per atom in nine of ten, but about one magnetic run in fifty ended in another state."}, "notes": ["A learned potential took the relaxation's first steps, and DFT finished it. No distortion of lower symmetry was looked for, except any that an order of spins or orbitals brings, so the crystal may be unstable against one.", "The hull is built from a list of measured and predicted phases of these elements, in the same method. Most of those were relaxed by a learned potential and then loosely by DFT, which in a few left the potential's cell as it was.", "In our tests the cohesive energies of 22 transition metals missed by 0.4 eV per atom on average, and a compound carries its elements' errors in proportion.", "The states at the Fermi level are averaged over about 0.1 eV.", "A label such as Mn1 counts that element's sites, in the structure's order.", "Our list of phases has no other structure of this formula, so none was compared.", "r²SCAN puts the magnetic metals Cr, Fe and Co too low in energy beside many of their compounds, so one that has been made can seem unstable, most of all where that element is among its competing phases. In our tests, the formation energies of CoSb, Co₂P, Zr₂Co, HfCo₂, FeGe, FeSi and Cr₃Si lay about 0.1 to 0.2 eV per atom above measured ones, but those of Pt's alloys with Cr or Fe (CrPt₃, FePt, FePt₃ and Fe₃Pt) lay about as far below.", "r²SCAN can give a metal moments that are too large, or that the real one lacks, and can choose the wrong order."], "structure": {"cell": {"a": 3.876, "c": 15.649}, "sites": [["Mn", "1a", 0, 0, 0], ["Mn", "2g", 0, 0, 0.2514], ["Co", "1b", 0, 0, 0.5], ["Pd", "1c", 0.5, 0.5, 0], ["Pd", "1d", 0.5, 0.5, 0.5], ["Pd", "2h", 0.5, 0.5, 0.2519], ["Pd", "4i", 0, 0.5, 0.126], ["Pd", "4i", 0, 0.5, 0.378]], "relaxed_in": "r²SCAN", "before_relaxation": {"source": "a calculated one from the Alexandria database", "space_group": "P4/mmm", "cell": {"a": 3.916, "c": 15.606}, "sites": [["Mn", "1a", 0, 0, 0], ["Mn", "2g", 0, 0, 0.2512], ["Co", "1b", 0, 0, 0.5], ["Pd", "1c", 0.5, 0.5, 0], ["Pd", "1d", 0.5, 0.5, 0.5], ["Pd", "2h", 0.5, 0.5, 0.2522], ["Pd", "4i", 0, 0.5, 0.1259], ["Pd", "4i", 0, 0.5, 0.3782]]}}, "values": {"formation_energy_eV_per_atom": -0.269, "energy_above_hull_meV_per_atom": 15, "cohesive_energy_eV_per_atom": 4.24, "band_gap_eV": 0.0, "states_at_fermi_level_per_eV_per_atom": 0.81, "unenhanced_sommerfeld_coefficient_mJ_per_K2_per_mol_of_atoms": 1.91, "density_g_per_cm3": 10.6, "volume_Å3_per_atom": 14.7, "magnetic_order": "ferromagnetic", "kind_of_order_is_decided_in_this_method": true, "net_moment_μB_per_formula_unit": 18.06, "dimensions_of_bonding": 3, "is_polar": false, "nearest_neighbours_Å": {"Co–Pd": 2.72, "Pd–Pd": 2.72, "Mn–Pd": 2.74}, "neighbours": {"Mn1 and Mn2": "12 Pd at 2.74 to 2.77 Å [cuboctahedron]", "Co": "12 Pd (8 at 2.72 and 4 at 2.74 Å) [cuboctahedron]", "Pd1, Pd3 and Pd4": "4 Mn at 2.74 to 2.76 Å and 8 Pd at 2.74 to 2.77 Å [cuboctahedron]", "Pd2": "8 Pd at 2.72 Å and 4 Co at 2.74 Å [cuboctahedron]", "Pd5": "2 Co at 2.72 Å, 8 Pd (2 at 2.72, 4 at 2.74 and 2 at 2.77 Å) and 2 Mn at 2.77 Å [cuboctahedron]"}, "shortest_distances_of_other_pairs_Å": {"Mn–Mn": 3.88, "Co–Co": 3.88, "Mn–Co": 3.89}, "lowest_mixture_of_other_formulas": [{"formula": "Mn3Pd11", "space_group": "Cmmm", "share_of_atoms": 0.656, "formation_energy_eV_per_atom": -0.321, "structure_is_from": "our own calculations"}, {"formula": "MnPd5", "space_group": "Cmmm", "share_of_atoms": 0.281, "formation_energy_eV_per_atom": -0.261, "structure_is_by_analogy": true}, {"formula": "Co", "share_of_atoms": 0.062}], "energy_above_that_mixture_meV_per_atom": 15}, "notes_on_the_results": {"notes": ["The formation energy is relative to antiferromagnetic δ-Mn (lower in r²SCAN than its usual form), ferromagnetic fcc Co (lower in r²SCAN than its usual form) and fcc Pd (ferromagnetic in r²SCAN, unlike the real metal; the moments lower that metal by about 10 meV per Pd atom)."]}, "run_times": {"relaxation_and_ground_state": ["The learned potential PET-OMat, first guess at the structure, which DFT may not use (16 atoms): 9 s on 4 vCPUs (AMD EPYC).", "r²SCAN single point, 8 runs (16 atoms, spin-polarised): from 28 s (36 k-points) to 90 s (196 k-points, light settings) on 4 vCPUs (Intel Xeon), summing to 7.7 min.", "r²SCAN single point, 11 runs (spin-polarised): from 17 s (16 atoms, 256 k-points, light settings) to 79 s (32 atoms, 128 k-points, light settings) on 16 vCPUs, summing to 9.3 min.", "r²SCAN relaxation, 2 runs (16 atoms, spin-polarised, 4 steps): 22 s (196 k-points) and 1.8 min (864 k-points) on 16 vCPUs (Intel Xeon).", "r²SCAN single point with band energies (16 atoms, 864 k-points, bands at 111 k-points, spin-polarised): 37 s on 16 vCPUs (AMD EPYC).", "Together these used 3.7 vCPU-hours."]}}